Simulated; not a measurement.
{"formula": "LaCo8P5", "space_group": "Pmmn", "property": "orbital make-up of the electronic states", "method": {"name": "r²SCAN, with Löwdin's projections of the states", "program": "our DFT code", "known_error": "In our tests on 61 crystals, our DFT code and VASP agreed within 0.05 eV on a centre and 1 point on a share nine times in ten, but another choice of orbitals often changes a share by 10 to 60% of itself, and typically moves a centre by 0.1 eV, or by 0.3 for an early metal's d and 0.7 for a metal's p."}, "notes": ["Our DFT code projects the states on free atoms' orbitals, made orthogonal by Löwdin's method, and our own script averages over energy, so counts and shares are approximate.", "A shell's centre is the mean energy of the middle 80% of its filled states, over all its element's atoms, and its marks are the means around their 10% and 90% points. Its count includes its share of the bonds, so a formally empty shell has one too.", "Energies are from the Fermi level, and states are counted down to −12 eV, or −17 for La 5d and P 3p. A shell may have gaps between its marks, so its centre is a mean and needn't be a level. Weight in a distant band can pull a mark far out, and the centre too.", "Densities of states are of both spins, and are converged to about 5%, except beside narrow peaks and in dips. Those at the Fermi level are averaged over about 0.1 eV, so beside a steep edge they take in its tail.", "The rest of the states lies in shells that aren't named, such as most elements' outer s, or in no orbital, as between the atoms. Most metals' empty p shells aren't projected on, so their neighbours' counts and shares take in part of that weight.", "The d shell of La is wide enough to take in part of the neighbours' states, so its weight in the filled states and at the Fermi level can be too high.", "The f shell of La is empty in the free atom, so its count is mixed in from other states, and its weight in the filled states and at the Fermi level depends much on the projection.", "The remaining notes are on the crystal's structure and ground state.", "r²SCAN puts the magnetic metals Cr, Fe and Co too low in energy beside many of their compounds, so one that has been made can seem unstable, most of all where that element is among its competing phases.", "r²SCAN can give a metal moments that are too large, or that the real one lacks, and can choose the wrong order."], "structure": {"origin_choice": 2, "cell": {"a": 3.585, "b": 10.375, "c": 9.219}, "sites": [["La", "2a", 0.25, 0.25, 0.1756], ["Co", "2a", 0.25, 0.25, 0.8437], ["Co", "2b", 0.25, 0.75, 0.5438], ["Co", "4e", 0.25, 0.0064, 0.8901], ["Co", "4e", 0.25, 0.0817, 0.4812], ["Co", "4e", 0.25, 0.6048, 0.3029], ["P", "2a", 0.25, 0.25, 0.6107], ["P", "4e", 0.25, 0.5592, 0.6607], ["P", "4e", 0.25, 0.6306, 0.0672]], "relaxed_in": "r²SCAN", "starting_structure": "a measured one from the Crystallography Open Database"}, "values": {"filled_shells": {"La 5d": {"electrons_per_atom": 2.4, "centre_eV": -3.56, "lower_mark_eV": null, "upper_mark_eV": -0.8}, "La 4f": {"electrons_per_atom": 0.3, "centre_eV": -2.15, "lower_mark_eV": -5.7, "upper_mark_eV": -0.4}, "Co 3d": {"electrons_per_atom": 7.9, "centre_eV": -2.39, "lower_mark_eV": -5.0, "upper_mark_eV": -0.9}, "P 3p": {"electrons_per_atom": 3.7, "centre_eV": -5.52, "lower_mark_eV": -7.6, "upper_mark_eV": -2.6}}, "states_at_the_fermi_level_per_eV_per_atom": 0.41, "mean_states_per_eV_per_atom_in_ranges_from_the_fermi_level": {"−1.5 to 0 eV": 0.96, "−0.3 to 0 eV": 0.36, "0 to 0.3 eV": 0.49, "0 to 1.5 eV": 0.59}, "shares_at_the_fermi_level_percent": {"Co 3d": 79, "P 3p": 11, "La 5d": 4, "La 4f": 1, "the rest": 5}, "states_at_the_fermi_level_per_eV_per_atom_of_its_element": {"La 5d": 0.22, "La 4f": 0.07, "Co 3d": 0.56, "P 3p": 0.13}}, "ground_state": {"method": "r²SCAN", "program": "our DFT code", "energy_above_hull_meV_per_atom": 13, "magnetic_order": "antiferromagnetic"}, "notes_on_the_results": {"notes": ["Part of La 5d lies far down, among the s bands, which pull its lower mark down to −10.2 eV, so that isn't given as a value.", "Within 1.5 eV of the Fermi level the density of states, per eV and atom and averaged over about 0.1 eV, is highest (1.62) at −1.35 eV. Within 1.5 eV of the Fermi level it is lowest (0.34) at −0.20 eV."]}, "run_times": {"this_property": ["Our DFT code, r²SCAN single point with density of states (56 atoms, 120 k-points, 504-point k-mesh for the density of states, spin-polarised): 25 min on 16 vCPUs (AMD EPYC)."]}}